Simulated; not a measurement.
{"formula": "YbAgSe2", "space_group": "P2_12_12_1", "property": "magnetic ground state among collinear orders", "method": {"name": "r²SCAN+rVV10", "program": "dft", "known_error": "On compounds of Ce, Yb and the actinides in our tests, it told rightly whether a magnet has a net moment or is an antiferromagnet in 29 of 41, and gave moments to 30 of 43 that have no magnetic order. Its competing phases and elements may have used any of our builds. Put on one zero, their energies agreed within 0.13 meV per atom in nine of ten, but about one magnetic run in fifty ended in another state."}, "notes": ["The moments are spins alone, and a site's is that within a sphere whose radius is about 0.4 of its atom's shortest bond.", "The values with spin–orbit coupling rest on a further run, with no atom moved and the spins started along c. All the others leave it out.", "r²SCAN binds trivalent Yb too weakly, by about 0.6 eV for each Yb atom beyond its usual error, and divalent YbCl₂ by 0.4, in our tests against measurement. It also puts Yb's filled 4f levels too high, which narrows the gap of a compound of divalent Yb or closes it.", "r²SCAN+rVV10 can give a metal moments that are too large, or that the real one lacks, and can choose the wrong order."], "caution": "Some of these results are doubtful; see the notes after them.", "structure": {"cell": {"a": 4.189, "b": 6.66, "c": 13.719}, "sites": [["Ag", "4a", -0.0033, 0.2029, 0.3737], ["Yb", "4a", 0.2674, 0.297, 0.8738], ["Se", "4a", 0.2329, -0.0043, 0.5246], ["Se", "4a", 0.267, 0.4043, 0.2268]], "relaxed_in": "r²SCAN+rVV10", "starting_structure": "a calculated one from the Materials Project"}, "values": {"magnetic_order": "antiferromagnetic", "kind_of_order_is_decided_in_this_method": true, "net_moment_μB_per_formula_unit": 0.0, "site_moments_μB": {"Yb": [0.58, -0.58]}, "with_spin_orbit": {"sizes_of_spin_moments_μB": {"Yb": 0.49}}, "without_it_on_the_same_k_points": {"sizes_of_spin_moments_μB": {"Yb": 0.58}}, "list_of_orders": [{"order": "the ground state's order (spins opposed in half of the Yb–Yb pairs at 4.09 Å, all at 4.19 Å, none at 5.14 Å and all at 5.26 Å)", "energy_meV_per_magnetic_atom": -9.2}, {"order": "spins opposed in half of the Yb–Yb pairs at 4.09 Å, all at 4.19 Å, all at 5.14 Å and none at 5.26 Å", "energy_meV_per_magnetic_atom": -8.3}, {"order": "spins opposed in all of the Yb–Yb pairs at 4.09 Å, none at 4.19 Å, none at 5.14 Å and none at 5.26 Å", "energy_meV_per_magnetic_atom": -8.0}, {"order": "spins opposed in all of the Yb–Yb pairs at 4.09 Å, none at 4.19 Å, half at 5.14 Å and half at 5.26 Å", "energy_meV_per_magnetic_atom": -6.8}, {"order": "parallel spins", "energy_meV_per_magnetic_atom": 0}]}, "ground_state": {"method": "r²SCAN+rVV10", "program": "dft", "energy_above_hull_meV_per_atom": 21}, "notes_on_the_results": {"notes": ["By their coarse meshes of k-points, the list's energies can be several meV off.", "Another structure of this formula, one built by analogy in space group I4_1/amd, lies 21 meV per atom below the crystal.", "Spins are opposed in half of the Yb–Yb pairs at 4.09 Å and in all at 4.19 Å.", "This is the lowest state found from 13 collinear starts. The list's distances and energies, per Yb, are from rougher runs with fewer k-points, on the structure relaxed from parallel spins. With the full k-points, and relaxed only where that promised a gain, this state lies 9.2 meV per Yb below parallel spins. Relaxing this order promised next to no gain, so its structure is the one to which the parallel start relaxed. The list leaves out further states, from −5.8 up.", "With an open 4f shell on Yb, the crystal may really have a gap: in our tests r²SCAN left none in NaYbS₂, to which HSE06 gave 2.2 eV."]}}